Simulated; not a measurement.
{"formula": "Ca6Rh2Pt", "space_group": "Immm", "property": "orbital make-up of the electronic states", "method": {"name": "r²SCAN, with Löwdin's projections of the states", "program": "our DFT code", "known_error": "In our tests on 61 crystals, our DFT code and VASP agreed within 0.05 eV on a centre and 1 point on a share nine times in ten, but another choice of orbitals often changes a share by 10 to 60% of itself, and typically moves a centre by 0.1 eV, or by 0.3 for an early metal's d and 0.7 for a metal's p."}, "notes": ["Our DFT code projects the states on free atoms' orbitals, made orthogonal by Löwdin's method, and our own script averages over energy, so counts and shares are approximate.", "A shell's centre is the mean energy of the middle 80% of its filled states, over all its element's atoms, and its marks are the means around their 10% and 90% points. Its count includes its share of the bonds, so a formally empty shell has one too.", "Energies are from the Fermi level, and states are counted down to −12 eV. A shell may have gaps between its marks, so its centre is a mean and needn't be a level. Weight in a distant band can pull a mark far out, and the centre too.", "Densities of states are of both spins, and are converged to about 5%, except beside narrow peaks and in dips. Those at the Fermi level are averaged over about 0.1 eV, so beside a steep edge they take in its tail.", "The rest of the states lies in shells that aren't named, such as most elements' outer s, or in no orbital, as between the atoms. Most metals' empty p shells aren't projected on, so their neighbours' counts and shares take in part of that weight.", "The empty d shell of Ca is projected on for the shares, and not for the counts.", "The d shell of Ca is wide enough to take in part of the neighbours' states, so its weight at the Fermi level can be too high.", "These states are calculated without spin–orbit coupling, which would split Pt 5d."], "structure": {"cell": {"a": 9.498, "b": 9.514, "c": 10.441}, "sites": [["Ca", "8l", 0, 0.3125, 0.2495], ["Ca", "8m", 0.1785, 0, 0.1586], ["Ca", "8n", 0.2773, 0.3259, 0], ["Rh", "4g", 0, 0.1898, 0], ["Rh", "4i", 0, 0, 0.3755], ["Pt", "2b", 0, 0.5, 0.5], ["Pt", "2d", 0.5, 0, 0.5]], "relaxed_in": "r²SCAN", "starting_structure": "a calculated one from the Alexandria database"}, "values": {"filled_shells": {"Rh 4d": {"electrons_per_atom": 9.0, "centre_eV": -1.87, "lower_mark_eV": -2.8, "upper_mark_eV": -1.0}, "Pt 5d": {"electrons_per_atom": 9.5, "centre_eV": -2.65, "lower_mark_eV": -3.1, "upper_mark_eV": -1.8}}, "states_at_the_fermi_level_per_eV_per_atom": 0.56, "mean_states_per_eV_per_atom_in_ranges_from_the_fermi_level": {"−1.5 to 0 eV": 0.71, "−0.3 to 0 eV": 0.5, "0 to 0.3 eV": 0.55, "0 to 1.5 eV": 0.71}, "shares_at_the_fermi_level_percent": {"Ca 3d": 45, "Rh 4d": 16, "Pt 5d": 2, "the rest": 36}, "states_at_the_fermi_level_per_eV_per_atom_of_its_element": {"Ca 3d": 0.38, "Rh 4d": 0.42, "Pt 5d": 0.13}}, "ground_state": {"method": "r²SCAN", "program": "our DFT code", "energy_above_hull_meV_per_atom": 71, "magnetic_order": "none"}, "notes_on_the_results": {"notes": ["Within 1.5 eV of the Fermi level the density of states, per eV and atom and averaged over about 0.1 eV, is highest (1.15) at the lower end of that range. Within 1.5 eV of the Fermi level it is lowest (0.40) at −0.50 eV."]}, "run_times": {"this_property": ["Our DFT code, r²SCAN single point with density of states, 2 runs (18 atoms, 6×6×6 k-mesh, 10×10×10 k-mesh for the density of states): 1.8 to 2.1 min each on 16 vCPUs (Intel Xeon).", "Of these, the runs added for the analysis of the shells (methods run: r²SCAN) used 34 vCPU-minutes.", "Of these, the runs added for the analysis of the Fermi level (methods run: r²SCAN) used 29 vCPU-minutes.", "A calculation may also rest on runs that weren't added for it."]}}